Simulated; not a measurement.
{"formula": "LiYbAs", "space_group": "Pnma", "property": "band gap", "method": {"name": "HSE06, without phonons or spin–orbit coupling, but for the values that name the coupling", "program": "dft", "known_error": "In our tests on two compounds of divalent ytterbium, HSE06's gap without spin–orbit coupling was 0.3 and 0.85 eV narrower than the measured one."}, "notes": ["The change that spin–orbit coupling makes to the gap is from HSE06 made self-consistent with it.", "HSE06 puts ytterbium's filled 4f levels too high, so a gap that starts from them is too narrow, and far too narrow with the coupling.", "The remaining notes are on the crystal's structure and ground state.", "A real form can lie above another if it is made at high pressure or temperature. DFT can also misrank two forms, as r²SCAN puts rutile above anatase, and hcp Co above bcc.", "r²SCAN binds trivalent Yb too weakly, by about 0.6 eV for each Yb atom beyond its usual error, and divalent YbCl₂ by 0.4, in our tests against measurement."], "caution": "The crystal's structure or ground state is in some doubt; see the notes after the results.", "structure": {"cell": {"a": 7.106, "b": 4.242, "c": 7.906}, "sites": [["Li", "4c", 0.1469, 0.25, 0.0662], ["Yb", "4c", 0.0192, 0.25, 0.6943], ["As", "4c", 0.2651, 0.25, 0.3937]], "relaxed_in": "r²SCAN", "starting_structure": "a calculated one from the Materials Project"}, "values": {"band_gap_eV": 1.05, "gap_type": "direct", "valence_top_at": "Γ", "conduction_bottom_at": "Γ", "least_direct_gap_eV": 1.05, "band_gap_with_spin_orbit_eV": 0.76, "least_direct_gap_with_spin_orbit_eV": 0.76}, "ground_state": {"method": "r²SCAN", "program": "dft", "energy_above_hull_meV_per_atom": 9, "band_gap_eV": 0.0, "band_gap_with_spin_orbit_eV": 0.0, "magnetic_order": "none"}, "notes_on_the_results": {"notes": ["The structure was relaxed as a metal's, since r²SCAN leaves it no gap.", "The remaining notes are on the crystal's structure and ground state.", "The crystal lies 9 meV per atom above another structure of this formula, one from our own calculations in space group P-62m.", "r²SCAN puts ytterbium's filled 4f states too high, which often closes a gap. In that functional the crystal's electrons nearly fill whole bands, so the real one may well be a semiconductor.", "Spin–orbit coupling takes the ground state's density of states at the Fermi level from 0.19 to 3.85 per eV per atom. So large a change may come from a sharp peak, and is then unreliable."]}, "run_times": {"this_property": ["HSE06 single point with band energies, 2 runs (12 atoms): 2.9 min (45 k-points, bands at 11 k-points) and 4.8 min (72 k-points, bands at 8 k-points) on 16 vCPUs (AMD EPYC).", "HSE06+SOC single point with band energies, 2 runs (12 atoms, 45 k-points): 8.7 min (bands at 2 k-points) and 12 min (bands at 7 k-points) on 32 vCPUs (AMD EPYC).", "Together these used 13 vCPU-hours."]}}